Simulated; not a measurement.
{"formula": "Ni2CrTi3(PO4)6", "space_group": "R3", "property": "band gap and magnetic moments under pressure", "method": {"name": "r²SCAN+U (U = 2.4 eV on Ni, 1 eV on Cr and 1.4 eV on Ti), from cells of slightly less and more volume with the shape and atoms relaxed, at 0 K", "program": "dft", "known_error": "In our tests of r²SCAN on nine mostly stiff crystals without moments, the gap's dE/d ln V was on average 1.0 eV from the measured one and its dE/dP 7 meV per GPa, though a soft crystal's error per GPa can be many times that, and those tests say nothing of a magnet's slopes."}, "notes": ["The remaining notes are on the crystal's structure and ground state.", "In our tests on oxides, the gap in r²SCAN with a U missed measured ones by 0.5 eV on average, and was about as often too wide as too narrow.", "r²SCAN+U can choose the wrong magnetic order, or give one to a crystal that really has none."], "caution": "Some of these results are doubtful; see the notes after them.", "values": {"gap_slope_with_pressure_meV_per_GPa": null, "gap_slope_with_log_volume_eV": null, "least_direct_gap_slope_with_log_volume_eV": null, "log_moment_slope_with_log_volume": 0.05, "hydrostatic_bulk_modulus_GPa": 144}, "structure": {"cell": {"a": 8.557, "c": 20.362}, "sites": [["Ni", "3a", 0, 0, -0.0002], ["Ni", "3a", 0, 0, 0.4987], ["Cr", "3a", 0, 0, 0.6388], ["Ti", "3a", 0, 0, 0.1448], ["Ti", "3a", 0, 0, 0.3579], ["Ti", "3a", 0, 0, 0.8545], ["P", "9b", 0.0037, 0.2946, 0.7476], ["P", "9b", 0.001, 0.7022, 0.2508], ["O", "9b", 0.0056, 0.8001, 0.3127], ["O", "9b", 0.0184, 0.1967, 0.8088], ["O", "9b", 0.0114, 0.8338, 0.9231], ["O", "9b", 0.0218, 0.1901, 0.4261], ["O", "9b", 0.1364, 0.4717, 0.3528], ["O", "9b", 0.1481, 0.677, 0.857], ["O", "9b", 0.1698, 0.4878, 0.7424], ["O", "9b", 0.1688, 0.6837, 0.2393]], "relaxed_in": "r²SCAN+U (U = 2.4 eV on Ni, 1 eV on Cr and 1.4 eV on Ti)", "starting_structure": "a calculated one from the Materials Project"}, "ground_state": {"method": "r²SCAN+U", "program": "dft", "energy_above_hull_meV_per_atom": 16, "band_gap_eV": 0.65, "magnetic_order": "ferrimagnetic", "kind_of_order_is_decided_in_this_method": false}, "notes_on_the_results": {"notes": ["With 2% less and more volume (steps of 0.02 in ln V), and the shape and atoms relaxed, in the same magnetic order, the pressure changes by +3.00 and −2.77 GPa, which is a bulk modulus of 144 GPa. Each 1% of volume changes a by 0.27% and c by 0.45%.", "The r²SCAN+U gap changes by −5 meV when squeezed and by +19 meV when stretched. Those make no single slope. The squeezed side alone gives a dE/d ln V of 0.24 eV and the stretched side 0.96, and neither counts as a result.", "The least direct gap changes by −5 meV when squeezed and by +19 meV when stretched. Those make no single slope. The squeezed side alone gives a dE/d ln V of 0.24 eV and the stretched side 0.96, and neither counts as a result.", "The integral of the spin density's size, which is 0.23 μB per atom, changes by −0.11% when squeezed and by +0.10% when stretched, so d ln m/d ln V is 0.05. The net moment doesn't change.", "The remaining notes are on the crystal's structure and ground state.", "The lowest calculated mixture of competing phases rests on the fitted energy of Ni, with which that metal's compounds are usually off by 0.1 eV for each of its atoms, and seldom by over 0.3. Alloys and other metal-rich compounds of Ni are left out in r²SCAN+U, and one of them might lower the mixture.", "The magnetic order is undecided, since the lowest states are too close to rank with confidence.", "The gap depends on the order: in r²SCAN+U and on the same k-points, another state, with opposed spins and no net moment, has a gap that is 0.05 eV wider."]}, "run_times": {"this_property": ["r²SCAN+U relaxation in a fixed cell, 5 runs (36 atoms, 98 k-points, spin-polarised): from 53 s (2 steps) to 2.6 min (8 steps) on 16 vCPUs (AMD EPYC), summing to 10 min.", "r²SCAN+U single point with band energies, 3 runs (36 atoms, 98 k-points, spin-polarised): from 44 s (bands at 31 k-points) to 57 s (bands at 32 k-points) on 16 vCPUs (AMD EPYC), summing to 2.6 min.", "Together these used 3.5 vCPU-hours."]}}